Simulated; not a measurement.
{"formula": "FrPdPo", "space_group": "C2/m", "property": "optical response and colour of a metal", "method": {"name": "r²SCAN+rVV10", "program": "dft", "known_error": "In our tests on 21 metals, its reflectance near 633 nm missed the measured one by 4 percentage points in the median, but by 19 to 28 in copper, TiN and AuAl₂, and in an earlier test by 38 in VN."}, "notes": ["The spectrum is that of independent particles, without local fields or spin–orbit coupling. The free electrons' damping isn't calculated, but taken as 0.1 eV. The transitions between bands are smeared by 0.1 eV, and their lifetimes, which would smooth peaks and dips, are left out.", "A reflectance is a flat surface's at normal incidence, and the colour is that of its mirror reflection in daylight. They and ε are means over polarisations. The film is free-standing and has that mean ε, and the sunlight is AM1.5G. The sphere is far smaller than the wavelength, and a value for a range is a mean over photon energy. The dip is the lowest clear local minimum from 390 to 750 nm, and its place is only rough.", "The lowest plasmon is taken as the first energy at which ε₁ rises through zero with an ε₂ under 2, or under 5 if that zero is sharp. The strongest peak of energy loss can lie far higher. Over 8 eV ε₁ often grazes zero, so the plasmon can be many eV wide, and another zero could have counted. Its energy hasn't been tested against measurement.", "The remaining notes are on the crystal's structure and ground state.", "Nearly all the compounds of Fr and Po from which the hull is built are copies of like elements' compounds, so a missing competing phase is likelier than usual."], "structure": {"cell": {"a": 14.652, "b": 4.7, "c": 6.945, "beta": 110.22}, "sites": [["Fr", "4i", 0.1132, 0, 0.2888], ["Pd", "4i", 0.2102, 0, 0.8969], ["Po", "4i", 0.3822, 0, 0.2312]], "relaxed_in": "r²SCAN+rVV10", "starting_structure": "a guess, made by putting other elements into another crystal's structure, with its cell estimated from like compounds, by learned potentials and a fit to DFT's volumes"}, "values": {"unscreened_plasma_energy_of_free_electrons_eV": 2.87, "least_unscreened_plasma_energy_over_polarisations_eV": 0.32, "polarisation_of_plasmon_and_onset": "in the direction in which the crystal conducts best", "lowest_plasmon_eV": 15.12, "interband_onset_eV": null, "reflectance_percent": {"450 nm": 23, "550 nm": 20, "633 nm": 18, "650 nm": 18}, "permittivity_at_633_nm": {"ε1": 4.7, "ε2": 1.9}, "dip_in_reflectance": {"wavelength_nm": 620, "reflectance_percent": 18}, "interband_ε2": {"0.5 eV": 1.4, "0.75 eV": 3.9, "1 eV": 4.4, "1.25 eV": 2.3, "1.5 eV": 1.8, "2 eV": 1.8, "3 eV": 3.7, "5 eV": 4.7}, "colour_CIELAB": {"L*": 52, "a*": -2, "b*": -5, "C*": 6}, "sunlight_absorbed_by_an_opaque_piece_percent": 70, "daylight_through_a_10_nm_film_percent": 72, "width_of_hyperbolic_range_eV": 0.71, "absorption_of_a_small_sphere_in_water_um2_per_um3": {"400 to 700 nm": 9.3, "700 to 1350 nm": 13}, "mean_interband_ε2_from_800_to_2500_nm": 3.0}, "ground_state": {"method": "r²SCAN+rVV10", "program": "dft", "energy_above_hull_meV_per_atom": 33, "magnetic_order": "none"}, "notes_on_the_results": {"notes": ["The DFT code found the electrons' ground state again for the spectrum, with its own PAW datasets, at the structure that an earlier build had relaxed. The spectrum's ε₁ includes, at each photon energy, the part from the empty bands above those that are summed, and from the atoms' cores where their datasets allow that.", "The free electrons' plasma energy is 2.87 eV (3.9 along b, 3.1 at 53° from a and 0.3 at 33° from c). The plasmon is given for light polarised in the direction in which the crystal conducts best. That polarisation's ε₁ first rises through zero at 1.80 eV, but with an ε₂ of 2.4 that is too damped to count as a plasmon. With such a loss a zero counts only if its width is under a fifth of its energy, and this one's width is 0.68 eV. The lowest zero that is sharp, or has little loss, is the plasmon at 15.12 eV.", "Up to 8 eV, the mean ε₂ of the transitions between bands has local peaks of 4.9 at 0.9 eV, 6.6 at 3.4 eV and 6.3 at 4.4 eV. For light polarised in the direction in which the crystal conducts best, the ε₂ of the transitions between bands is already over 1 at 0.3 eV, the lowest energy that is looked at, so no onset is given. A clear window, in which it stays under 1 just above the plasmon, is looked for only where the plasmon lies under 5 eV.", "At 633 nm, depending on the polarisation, the reflectance runs from 13 to 21%, a contrast of 8 points.", "Between 0.5 and 5 eV, a small sphere of it in water absorbs with its most prominent peak at 1.53 eV, where its cross-section for each volume is 19 μm² per μm³ and ε is −2.8 + 3.1i for the polarisation that absorbs most. By 5 eV that cross-section has risen further, to 51. The sphere's plasmon needs ε₁ near −3.5 and a small ε₂.", "From 0.3 eV, the lowest energy that is looked at, to 1.01 eV the crystal is hyperbolic: ε₁ is negative for one polarisation and positive for another, and in both larger in size than ε₂. The loss matters least at 0.63 eV, where ε is −19 + 4.7i at 54° from a and 5.9 + 0.19i at 34° from c. Its upper end is set by the negative ε₁, and just beyond it ε is −2.1 + 2.2i at 55° from a. The next widest such range is from 1.08 to 1.50 eV.", "ε₁ only grazes zero at the plasmon of 15.12 eV, so a small change in ε₁ would remove that crossing. At energies just above the plasmon it stays under 0.02, and it turns negative again at 15.23 eV. Its widest positive stretch after that is from 17.95 eV to the spectrum's end, at 20.53 eV.", "The remaining notes are on the crystal's structure and ground state.", "The crystal's relaxation began in space group P-1 with 6 atoms in the primitive cell, and ended within 0.03 Å of the higher symmetry of space group C2/m."]}, "run_times": {"this_property": ["r²SCAN+rVV10 single point with independent-particle optics (6 atoms, 315 k-points, 71 empty bands, k·p interpolation between the k-points): 33 s on 16 vCPUs (Intel Xeon)."]}}